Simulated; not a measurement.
{"formula": "Li2NiW2O8", "space_group": "P-1", "property": "magnetic ground state among collinear orders", "method": {"name": "r²SCAN+U (U = 2.4 eV on Ni and 3 eV on W)", "program": "dft", "known_error": "On oxides and halides with a U in our tests, it told rightly whether a magnet has a net moment or is an antiferromagnet in 158 of 184, missed measured ordered moments by 0.3 μB on average, and gave an order to 10 of 11 that really have none. Its competing phases and elements may have used one too. Put on one zero, their energies agreed within 0.13 meV per atom in nine of ten, but about one magnetic run in fifty ended in another state."}, "notes": ["The moments are spins alone, and a site's is that within a sphere whose radius is about 0.4 of its atom's shortest bond.", "The values with spin–orbit coupling rest on a further run, with no atom moved and the spins started along c. All the others leave it out.", "In our tests on oxides of divalent Mn or Ni, the gap in r²SCAN with a U was mostly too narrow, by up to 1.8 eV."], "caution": "Some of these results are doubtful; see the notes after them.", "structure": {"cell": {"a": 4.904, "b": 5.595, "c": 5.825, "alpha": 108.88, "beta": 91.48, "gamma": 115.45}, "sites": [["Li", "2i", 0.4684, 0.9315, 0.2549], ["Ni", "1a", 0, 0, 0], ["W", "2i", 0.2372, 0.4661, 0.6679], ["O", "2i", 0.012, 0.7526, 0.1883], ["O", "2i", 0.0484, 0.7211, 0.6683], ["O", "2i", 0.457, 0.2752, 0.5425], ["O", "2i", 0.466, 0.241, 0.0769]], "relaxed_in": "r²SCAN+U (U = 2.4 eV on Ni and 3 eV on W)", "starting_structure": "a measured one from the Crystallography Open Database"}, "values": {"magnetic_order": "antiferromagnetic", "kind_of_order_is_decided_in_this_method": true, "net_moment_μB_per_formula_unit": 0.0, "site_moments_μB": {"Ni": [1.71, -1.71]}, "with_spin_orbit": {"sizes_of_spin_moments_μB": {"Ni": 1.71}}, "without_it_on_the_same_k_points": {"sizes_of_spin_moments_μB": {"Ni": 1.71}}, "list_of_orders": [{"order": "the ground state's order (spins opposed in all of the Ni–Ni pairs at 4.90 Å, none at 5.60 Å, all at 5.64 Å and all at 5.83 Å)", "energy_meV_per_magnetic_atom": -3.7}, {"order": "spins opposed in all of the Ni–Ni pairs at 4.90 Å, all at 5.60 Å, none at 5.64 Å and none at 5.83 Å", "energy_meV_per_magnetic_atom": -3.5}, {"order": "spins opposed in none of the Ni–Ni pairs at 4.90 Å, all at 5.60 Å, all at 5.64 Å and none at 5.83 Å", "energy_meV_per_magnetic_atom": -3.1}, {"order": "spins opposed in none of the Ni–Ni pairs at 4.90 Å, none at 5.60 Å, none at 5.64 Å and all at 5.83 Å", "energy_meV_per_magnetic_atom": -2.0}, {"order": "parallel spins", "energy_meV_per_magnetic_atom": 0}]}, "measured": ["The measured magnetic order is antiferromagnetic, collinear, doubling the 4.9 Å and 5.8 Å axes, at 1.5 K, by neutron diffraction, on a powder (Ranjith et al., arXiv:1603.01811, 2016).", "The measured ordered moment of its Ni atoms is 1.8 μB, at 1.5 K, by neutron diffraction, on a powder (Ranjith et al., arXiv:1603.01811, 2016).", "A real order can be non-collinear, or repeat over a longer distance than any of the few arrangements that are calculated.", "An ordered moment that is measured by neutrons includes the orbital part, and in an antiferromagnet is lowered by zero-point fluctuations of the spins, while a calculated one is the spin within a sphere."], "ground_state": {"method": "r²SCAN+U", "program": "dft", "energy_above_hull_meV_per_atom": 0}, "notes_on_the_results": {"notes": ["By their coarse meshes of k-points, the list's energies can be several meV off.", "Spins are opposed in all of the Ni–Ni pairs at 4.90 Å and in none at 5.60 Å. The spins form alternating (1 0 −1) layers, 3.8 Å apart.", "This is the lowest state found from nine collinear starts. The list's distances and energies, per Ni, are from rougher runs with fewer k-points, on the structure relaxed from parallel spins. With the full k-points, and relaxed only where that promised a gain, this state lies 3.7 meV per Ni below parallel spins. Relaxing this order promised next to no gain, so its structure is the one to which the parallel start relaxed. The list leaves out further states, from −1.0 up."]}}